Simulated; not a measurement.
{"material": "amorphous Si oxynitride with 23% N", "nominal_atomic_percent": {"N": 14.77, "O": 49.44, "Si": 35.79}, "how_its_cells_were_made": "The learned potential PET-MAD-S 1.6 cooled 6 melts of about 97 atoms (starting temperature 3800 to 4300 K) at 83 to 95 K/ps, with its pressure corrected to DFT's, to 45% of their starting temperature, and then to 300 K in a few ps. VASP, in r²SCAN+rVV10 without spin, then relaxed each glass's atoms and volume at 0 K. Springs kept the hot anions from pairing. So fast a quench leaves more disorder than a real glass has, and the composition may really crystallise or unmix.", "cell": "Number 1 of 6. One cell's values scatter about the glass's.", "atoms_in_the_cell": {"N": 14, "O": 49, "Si": 35}, "structure": {"method": "A learned potential's quench, last relaxed in r²SCAN+rVV10 by our DFT code.", "cubic_cell_side_angstrom": 11.27, "positions_angstrom": {"N": [[4.5, 0.91, 1.42], [2.28, 6.28, 2.54], [7.11, 7.01, 5.5], [8.42, 5.98, 1.31], [8.96, 7.85, 7.73], [4.29, 0.73, 9.84], [0.61, 5.04, 4.57], [2.52, 4.07, 8.77], [7.1, 4.67, 10.05], [0.11, 5.96, 8.97], [1.34, 7.49, 11.19], [2.01, 5.15, 11.2], [4.85, 5.06, 2.8], [4.57, 7.55, 3.92]], "O": [[7.95, 2.37, 0.14], [3.58, 9.98, 3.06], [2.9, 11.1, 7.84], [4.4, 2.4, 7.57], [10.69, 5.42, 0.33], [0.07, 1.04, 3.7], [6.86, 4.38, 4.72], [6.38, 2.77, 2.75], [1.26, 7.72, 4.49], [2.72, 2.45, 11.2], [7.13, 0.49, 1.86], [3.04, 4.46, 6.25], [6.56, 2.26, 9.08], [10.86, 6.73, 2.66], [4.02, 7.0, 1.09], [6.66, 7.18, 0.22], [11.2, 9.68, 0.38], [8.62, 9.07, 5.12], [2.19, 9.93, 10.14], [0.48, 4.02, 6.98], [9.95, 9.91, 2.83], [4.62, 9.46, 8.92], [11.2, 7.34, 6.68], [5.08, 0.71, 3.75], [6.7, 9.11, 7.0], [9.94, 2.9, 4.85], [5.33, 2.88, 11.2], [7.22, 9.3, 9.42], [9.12, 0.32, 4.66], [9.97, 4.39, 2.79], [11.01, 9.7, 5.22], [5.98, 0.11, 7.86], [1.87, 0.14, 5.46], [6.55, 6.88, 8.67], [6.03, 9.41, 4.39], [1.68, 2.65, 5.08], [1.7, 9.11, 6.75], [7.53, 4.9, 7.23], [0.49, 3.48, 9.84], [7.18, 7.71, 2.88], [11.22, 8.61, 9.2], [2.47, 1.15, 3.1], [9.2, 1.9, 2.48], [5.04, 4.85, 8.06], [8.69, 8.77, 0.95], [9.32, 0.07, 0.61], [8.71, 6.91, 10.06], [3.9, 9.79, 5.69], [9.23, 5.36, 5.23]], "Si": [[5.97, 4.16, 3.41], [1.5, 1.24, 4.38], [6.28, 7.79, 4.2], [0.62, 8.46, 5.76], [0.96, 6.43, 3.56], [4.4, 9.24, 4.27], [7.71, 5.97, 11.0], [1.52, 4.11, 5.7], [7.71, 7.56, 1.42], [6.53, 5.27, 8.47], [9.82, 9.9, 1.2], [0.88, 8.97, 10.52], [10.01, 5.64, 1.77], [2.07, 3.68, 10.4], [4.0, 6.48, 2.71], [5.27, 1.4, 8.54], [6.79, 3.03, 10.48], [3.45, 10.56, 9.28], [3.77, 0.29, 2.82], [2.61, 10.39, 6.44], [0.8, 4.42, 8.5], [7.84, 7.83, 9.04], [3.76, 3.93, 7.65], [7.68, 5.42, 5.69], [6.1, 9.82, 8.32], [0.59, 6.02, 10.65], [5.86, 1.27, 2.43], [9.66, 10.07, 4.42], [10.26, 4.43, 4.39], [9.84, 1.57, 3.92], [10.65, 7.41, 8.2], [2.48, 6.54, 0.83], [4.17, 1.71, 11.24], [8.43, 1.24, 1.23], [7.96, 8.28, 6.36]]}}, "density": {"method": "The volume that VASP's r²SCAN+rVV10 gave after the learned potential's quench.", "known_error": "It was 4% from the measured density (root mean square) in 45 oxide glasses and dense films.", "caution": "Some of these results are doubtful; see the notes after them.", "g_per_cm3": 2.28, "notes_on_the_results": {"caution": ["In this cell, 6.9% of the volume lies over 2.2 Å from any atom, where another cell of this glass has 1%. Such holes can put the density, the conductivity and the dielectric constants far under a dense film's."]}}, "thermal_conductivity": {"method": "Calculated by the harmonic theory of Allen and Feldman, in r²SCAN+rVV10 without spin, by our plane-wave PAW DFT code. That relaxed the cell's atoms again at its volume, to 0.003 eV/Å, and found its force constants by perturbation theory, at 500 eV and Γ. They were interpolated to 4×4×4 wavevectors, with the long-ranged forces of the Born charges. A mode's diffusivity sums its couplings to the others by the heat flux, and we gave that sum's delta function a Gaussian's standard deviation of 1.6 meV, which is four spacings of the lower half of the modes. The modes have Bose–Einstein statistics, and the structure is frozen at every temperature. Anharmonicity, the long free paths of sound waves, any electrons' heat and a film's interfaces are left out.", "known_error": "It usually reads low, and it failed its check on films. For about 55 bulk oxide glasses at room temperature, it gave a median 0.8 of the measured value, and 0.65 to 1.1 for eight in ten. About a quarter of those were measured as diffusivities, which we multiplied by our own heat capacities. For 19 oxide and nitride films the median was 0.8 too, but that range was 0.5 to 1.6, and it predicted the changes between one laboratory's films no better than assuming none. In–Zn and In–Ga–Zn oxides read 0.45 to 0.75, and no oxide of Hf or Zr could be checked. Other temperatures are nearly unchecked, and the cold values can be much lower still, as Si₃N₄'s was at 100 K.", "at_300_k_w_per_m_k": 0.966, "along_x_y_and_z_at_300_k_w_per_m_k": [0.953, 0.935, 1.01], "by_temperature_w_per_m_k": {"100 K": 0.438, "150 K": 0.635, "200 K": 0.778, "250 K": 0.885, "300 K": 0.966, "400 K": 1.08, "500 K": 1.15, "600 K": 1.19}}, "dielectric_response": {"method": "Perturbation theory in r²SCAN+rVV10 by our DFT code, on a shifted 2×2×2 mesh, with the ions' part from the harmonic modes at Γ. One soft mode can dominate that part in a cell.", "known_error": "These weren't themselves checked against measurements. In 356 oxide cells both constants were a median 2% above those of a method in VASP, whose static constant erred by about 25% against measured oxides. That one was 1.6 to 1.8 times too high for five of nine films with much La or Zr, and only 0.4 to 0.6 of the four highest measured constants, those of Nb₂O₅, SrTa₂O₆, LaLuO₃ and a bismuth borate.", "electronic_dielectric_constant": 2.4, "static_dielectric_constant": 4.29, "mean_born_charges_e": {"N": -1.99, "O": -1.68, "Si": 3.14}}, "run_times": ["r²SCAN+rVV10 relaxation, perturbation theory with a field and Allen–Feldman sums in our DFT code (98 atoms): 407 s on 16 vCPUs (AMD EPYC)."]}